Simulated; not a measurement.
{"formula": "LaScO3", "space_group": "Pnma", "property": "point defect", "of": {"defect": "Sc on La's site"}, "method": {"name": "HSE06 supercell at one k-point, with the atoms held where r²SCAN left them after a search in PBEsol, and corrected for its size", "program": "VASP 6.6.1, with our DFT code for the band gap and the permittivities, and pydefect 0.10.1 for the correction", "known_error": "This sort of defect wasn't checked systematically, but donors' levels deeper than 0.1 eV were 0.3 eV from measured ones on average, and anion vacancies' 0.5 eV; it binds localised holes less deeply than our study in r²SCAN, by up to 2 eV in the widest gaps."}, "notes": ["Charges from +2 to −2 were calculated, in a supercell of 80 atoms whose images lie 11.4 Å apart. There, at one mean-value k-point, away from Γ, VASP relaxed 17 defect structures with PBEsol, and then, with r²SCAN, the best at each charge that the defect held. A relaxation stops, often at its first step in the second functional, once it is predicted to gain under 4 meV more in the first or 8 meV in the second, and that gain is counted. One that runs out of steps may have up to 50 meV left. The size correction (after Kumagai and Oba) uses a static permittivity of 29 to 31 by axis.", "The remaining notes are on the crystal's structure and ground state.", "The gap in r²SCAN is typically 20 to 30% too narrow, by our tests."], "caution": "Some of these results are doubtful; see the notes after them.", "values": {"host_band_gap_eV": 5.85, "stable_charges": [2, 0, -1], "transition_levels": [{"charges": "+2/0", "above_valence_band_eV": 0.63, "below_conduction_band_eV": 5.21}, {"charges": "0/-1", "above_valence_band_eV": 5.41, "below_conduction_band_eV": 0.43}]}, "structure": {"cell": {"a": 5.796, "b": 8.097, "c": 5.678}, "sites": [["La", "4c", 0.0438, 0.25, 0.4891], ["Sc", "4a", 0, 0, 0], ["O", "4c", 0.4679, 0.25, 0.598], ["O", "8d", 0.2042, 0.5522, 0.7043]], "relaxed_in": "r²SCAN", "starting_structure": "a measured one from the Crystallography Open Database"}, "ground_state": {"method": "r²SCAN", "program": "our DFT code", "energy_above_hull_meV_per_atom": 0, "magnetic_order": "none"}, "notes_on_the_results": {"notes": ["VASP then ran HSE06 on four of the defect's structures and on the perfect cell, with the atoms held. Those are the states that were stable in r²SCAN or might become so, and the hybrid hasn't tested any other charge. The valence-band top is the perfect cell's highest level, moved by r²SCAN's step from its k-point to the true top, and the gap of 5.8 eV is HSE06's by our DFT code.", "As the Fermi level rises through the gap, the defect's charge goes from +2 to 0, then −1. (+2/0) lies 0.63 eV above the valence-band top and 5.21 eV below the conduction-band bottom. It takes more than one electron at once (negative U), and there the charge +1 lies 0.12 eV higher. (0/−1) lies 5.41 eV above the valence-band top and 0.43 eV below the conduction-band bottom.", "Counting from the valence-band top, the study from r²SCAN's energies, in the same gap, has (+2/+1) unsettled at 0.34 eV; (+1/0) at 0.67 eV; (0/−1) at 5.29 eV. That study's energy at a charge of +1 isn't plain r²SCAN's, whose self-interaction tends to spread a carrier. The trapped hole's energy is taken from its orbital, as calculated in the same structure without that carrier.", "At a charge of 0, it has 6 O at 2.02 to 3.02 Å, where La had 8 O at 2.39 to 2.89 Å (of which 2 O are now 3.09 Å away). At a charge of −1, with one unpaired electron and 73% of the atoms' spin on one Sc, it has 5 O at 2.16 to 2.59 Å, where La had 8 O at 2.39 to 2.89 Å (of which 3 O are now 2.88 to 3.39 Å away), and lies 0.5 Å off the site. At a charge of +2, it has 6 O at 2.07 to 2.82 Å, where La had 8 O at 2.39 to 2.89 Å (of which 2 O are now 3.10 to 3.39 Å away), and lies 0.6 Å off the site, and one O atom has moved 1.3 Å off its site.", "With self-interaction taken out, the study in r²SCAN traps a hole 0.67 eV from the valence-band top, at a charge of +1. Methods can differ by half an eV or more on such a carrier, even on one structure.", "Where Sc has a partly filled d or f shell, its levels are less sure, since its structures and spins are r²SCAN's, and a hybrid too can misplace such a shell. Much of the conduction-band bottom lies on La, whose 4f levels r²SCAN misplaces, so the defect's levels are less sure than usual.", "An electron that might trap itself beside it wasn't sought. Places off the site weren't searched at a charge of 0, and so small an ion may lie lower at one. This Sc has no valence electron left to give once the defect's charge is 0, so at +2 the further holes are on the host's atoms, some of which may have formed a new bond. Only the nearest neighbours are listed, so longer bonds may be left out.", "In the study in r²SCAN, but for the move of the valence-band top to HSE06's, the last hole at a charge of +2 is bound hardly more deeply, if at all, than one that traps itself in the perfect crystal, which gains 0.35 eV with its self-interaction avoided. So it may belong or pass to the host, and that charge may not be stable. HSE06 often makes so wide a gap too narrow, by a few tenths of an eV or, in the widest, by over 2 eV, so levels may lie further from one edge or both than is given, and one just inside the true gap may be missed."]}, "run_times": {"this_property": ["Our DFT code, r²SCAN single point (20 atoms, 36 k-points): 10 s on 4 vCPUs (AMD EPYC).", "Our DFT code, HSE06 single point with band energies (20 atoms, 24 k-points, bands at 4 k-points): 71 s on 16 vCPUs (AMD EPYC).", "Our DFT code, r²SCAN single point with band energies (20 atoms, 90 k-points, bands at 4 k-points): 12 s on 4 vCPUs (AMD EPYC).", "Our DFT code, r²SCAN DFPT Γ-point phonons, permittivity and Born charges with their ground state (20 atoms, 36 k-points, further k-points of its own for the field's response): 31 s on 16 vCPUs (AMD EPYC).", "pydefect, finite-size charge corrections, 27 runs: 2 to 5 s each on 4 vCPUs, summing to 71 s.", "Its runs, timed or not, include those on the perfect crystal, and the semilocal search for the defect's structures."]}}